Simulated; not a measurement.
{"formula": "La2PdZn3", "space_group": "Fmmm", "property": "orbital make-up of the electronic states", "method": {"name": "r²SCAN, with Löwdin's projections of the states", "program": "our DFT code", "known_error": "In our tests on 61 crystals, our DFT code and VASP agreed within 0.05 eV on a centre and 1 point on a share nine times in ten, but another choice of orbitals often changes a share by 10 to 60% of itself, and typically moves a centre by 0.1 eV, or by 0.3 for an early metal's d and 0.7 for a metal's p."}, "notes": ["Our DFT code projects the states on free atoms' orbitals, made orthogonal by Löwdin's method, and our own script averages over energy, so counts and shares are approximate.", "A shell's centre is the mean energy of the middle 80% of its filled states, over all its element's atoms, and its marks are the means around their 10% and 90% points. Its count includes its share of the bonds, so a formally empty shell has one too.", "In our tests against measurement (in arXiv:1505.05245 and arXiv:2007.11150), r²SCAN put the d states of Zn and Cd 1.6 to 3.2 eV too high.", "Energies are from the Fermi level, and states are counted down to −12 eV, or −17 for La 5d and Zn 3d. A shell may have gaps between its marks, so its centre is a mean and needn't be a level. Weight in a distant band can pull a mark far out, and the centre too.", "Densities of states are of both spins, and are converged to about 5%, except beside narrow peaks and in dips. Those at the Fermi level are averaged over about 0.1 eV, so beside a steep edge they take in its tail.", "The rest of the states lies in shells that aren't named, such as most elements' outer s, or in no orbital, as between the atoms. Most metals' empty p shells aren't projected on, so their neighbours' counts and shares take in part of that weight.", "The d shell of La is wide enough to take in part of the neighbours' states, so its weight in the filled states and at the Fermi level can be too high.", "The f shell of La is empty in the free atom, so its count is mixed in from other states, and its weight in the filled states and at the Fermi level depends much on the projection."], "structure": {"cell": {"a": 7.663, "b": 9.074, "c": 15.627}, "sites": [["La", "8f", 0.25, 0.25, 0.25], ["La", "8g", 0.2399, 0, 0], ["Pd", "8i", 0, 0, 0.1666], ["Zn", "8i", 0, 0, 0.3349], ["Zn", "16m", 0, 0.2472, 0.4171]], "relaxed_in": "r²SCAN", "starting_structure": "a calculated one from the Alexandria database"}, "values": {"filled_shells": {"La 5d": {"electrons_per_atom": 2.6, "centre_eV": -2.01, "lower_mark_eV": -5.3, "upper_mark_eV": -0.2}, "La 4f": {"electrons_per_atom": 0.2, "centre_eV": -1.44, "lower_mark_eV": -4.5, "upper_mark_eV": -0.1}, "Pd 4d": {"electrons_per_atom": 9.3, "centre_eV": -3.13, "lower_mark_eV": -4.0, "upper_mark_eV": -2.5}, "Zn 3d": {"electrons_per_atom": 9.9, "centre_eV": -7.39, "lower_mark_eV": -7.7, "upper_mark_eV": -7.1}}, "states_at_the_fermi_level_per_eV_per_atom": 0.8, "mean_states_per_eV_per_atom_in_ranges_from_the_fermi_level": {"−1.5 to 0 eV": 0.53, "−0.3 to 0 eV": 0.71, "0 to 0.3 eV": 0.88, "0 to 1.5 eV": 0.77}, "shares_at_the_fermi_level_percent": {"La 5d": 56, "La 4f": 6, "Pd 4d": 3, "Zn 3d": 1, "the rest": 34}, "states_at_the_fermi_level_per_eV_per_atom_of_its_element": {"La 5d": 1.36, "La 4f": 0.15, "Pd 4d": 0.14, "Zn 3d": 0.009}}, "ground_state": {"method": "r²SCAN", "program": "our DFT code", "energy_above_hull_meV_per_atom": 32, "magnetic_order": "none"}, "notes_on_the_results": {"notes": ["Within 1.5 eV of the Fermi level the density of states, per eV and atom and averaged over about 0.1 eV, is highest (0.94) at +0.50 eV. Within 1.5 eV of the Fermi level it is lowest (0.27) at the lower end of that range.", "The remaining notes are on the crystal's structure and ground state.", "Another structure of this formula, one from Alexandria in space group Pmm2, lies 11 meV per atom below the crystal."]}, "run_times": {"this_property": ["Our DFT code, r²SCAN single point with density of states (12 atoms, 7×7×7 k-mesh, 12×12×12 k-mesh for the density of states): 61 s on 16 vCPUs (Intel Xeon)."]}}